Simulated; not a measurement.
{"formula": "Cs3Rh2Br9", "space_group": "P6_3/mmc", "property": "orbital make-up of the electronic states", "method": {"name": "r²SCAN+rVV10, with Löwdin's projections of the states", "program": "our DFT code", "known_error": "In our tests on 61 crystals, our DFT code and VASP agreed within 0.05 eV on a centre and 1 point on a share nine times in ten, but another choice of orbitals often changes a share by 10 to 60% of itself, and typically moves a centre by 0.1 eV, or by 0.3 for an early metal's d and 0.7 for a metal's p."}, "notes": ["Our DFT code projects the states on free atoms' orbitals, made orthogonal by Löwdin's method, and our own script averages over energy, so counts and shares are approximate.", "A shell's centre is the mean energy of the middle 80% of its filled states, over all its element's atoms, and its marks are the means around their 10% and 90% points. Its count includes its share of the bonds, so a formally empty shell has one too.", "Energies are from the valence-band top, and states are counted down to −12 eV, or −17 for Cs 5p and Br 4p. A shell may have gaps between its marks, so its centre is a mean and needn't be a level. Weight in a distant band can pull a mark far out, and the centre too.", "The shares of the highest filled and the lowest empty state are means over any states that are degenerate with them. Those within 0.3 eV can differ, since a flatter band nearby can outweigh that state.", "The rest of the states lies in shells that aren't named, such as most elements' outer s, or in no orbital, as between the atoms. Most metals' empty p shells aren't projected on, so their neighbours' counts and shares take in part of that weight.", "The empty d shell of Cs isn't projected on, so the other atoms' shares take in part of that weight.", "These states are calculated without spin–orbit coupling, which would split Br 4p and Cs 5p.", "The remaining notes are on the crystal's structure and ground state.", "In our tests on compounds of Rh, Ir, Pd, Pt or Au with oxygen or a halogen, the gap in r²SCAN+rVV10 was typically 30 to 50% narrower than HSE06's, which may itself be too wide."], "structure": {"cell": {"a": 7.434, "c": 18.619}, "sites": [["Cs", "2b", 0, 0, 0.25], ["Cs", "4f", "1/3", "2/3", 0.0756], ["Rh", "4f", "1/3", "2/3", 0.6638], ["Br", "6h", 0.5129, 0.0258, 0.25], ["Br", "12k", 0.1755, 0.351, 0.5895]], "relaxed_in": "r²SCAN+rVV10", "starting_structure": "a calculated one from the Alexandria database"}, "values": {"filled_shells": {"Cs 5p": {"electrons_per_atom": 6.0, "centre_eV": -6.95, "lower_mark_eV": -7.1, "upper_mark_eV": -6.6}, "Rh 4d": {"electrons_per_atom": 7.8, "centre_eV": -1.97, "lower_mark_eV": -4.1, "upper_mark_eV": -0.1}, "Br 4p": {"electrons_per_atom": 5.4, "centre_eV": -2.1, "lower_mark_eV": -4.2, "upper_mark_eV": -0.5}}, "shares_within_0.3_eV_of_the_valence_band_top_percent": {"Rh 4d": 54, "Br 4p": 45, "the rest": 2}, "shares_within_0.3_eV_of_the_conduction_band_bottom_percent": {"Rh 4d": 50, "Br 4p": 44, "the rest": 6}, "shares_of_the_highest_filled_state_percent": {"Rh 4d": 52, "Br 4p": 47, "the rest": 1}, "shares_of_the_lowest_empty_state_percent": {"Rh 4d": 50, "Br 4p": 43, "the rest": 7}}, "ground_state": {"method": "r²SCAN+rVV10", "program": "our DFT code", "energy_above_hull_meV_per_atom": 0, "magnetic_order": "none"}, "notes_on_the_results": {"notes": ["The highest energy at which Cs 5p holds most of the states is −6.83 eV, and the next band begins 1.75 eV above that."]}, "run_times": {"this_property": ["Our DFT code, r²SCAN+rVV10 single point with density of states (28 atoms, 48 k-points, 243-point k-mesh for the density of states): 59 s on 16 vCPUs (Intel Xeon)."]}}